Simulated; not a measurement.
{"material": "amorphous Sr₂Tb₂O₅ on GaN", "family": "amorphous insulators on GaN and silicon carbide", "design": {"channel": "GaN", "host": "Tb", "guest": "Sr", "share": 0.5, "nitrogen": 0}, "what": "one cell of amorphous Sr₂Tb₂O₅", "formula": "Sr22Tb22O55", "method": "Quenched from the melt with the learned potential PET-MAD, which also gave the vibrations, and relaxed with its cell in r²SCAN (our DFT code). The gap with vibrations is from one snapshot, so its difference from the gap at rest is noisy. A gap is at Γ. It passes over one filled level for every 20 anions, and up to as many empty ones that are spread over fewer than ten atoms. The optical permittivity is from r²SCAN in VASP.", "check_against_measurements": {"summary": "Barriers for holes were compared with 18 photoemission values from three groups, mostly of simple oxides on GaN. A change of insulator within one group's values was 0.63 eV off, against 1.03 eV for predicting no change, but among the metal oxides alone it was hardly better than predicting no change. Barriers for electrons failed the same check (1.6 eV off, no better than no change), and oxynitrides, the interface's own dipole and the other properties are unchecked.", "properties": {"barrier for holes": {"bar": "missed, with an error in a change of 0.63 eV, where 0.5 was allowed and predicting no change gives 1.03", "least_change_taken_as_resolved": "0.65 eV"}}, "failed": {"barrier for electrons": "an error in a change of 1.63 eV, against a bar of 0.50 and 1.60 for predicting no change"}}, "known_limit": "Against 12 measured cases on GaN and SiC, ten of this method's conduction edges were within about 0.8 eV, as often high as low. MgO's was about 3 eV too low, and that of an oxide of Al and Ti 1.5 eV too high. So a change in the barrier for electrons between insulators was no better than predicting none. Where our DFT code holds a lanthanide's 4f shell in the core, it uses pslibrary's PAW files with an added f projector. That projector was set by agreement with VASP, so a repeat in VASP isn't wholly independent.", "caveats": ["The learned potential treated Tb as Y. DFT has Tb with its 4f shell in the core, so the edges leave out any 4f levels.", "By our own rule, a cell is partly crystallised if its cations' strongest Bragg peak is over half a perfect crystal's. Glassy ones have 0.15 to 0.4 of it, and some lie between.", "The hybrid's gaps of these glasses can miss those of real films by about 2 eV either way. Silica's is 9.9 eV against a measured 8.9 (Afanas'ev and Stesmans, 2000), and MgO's barriers on GaN are 2.3 eV for holes and 0.1 for electrons, against a measured 1.2 and 2.8 (Supardan and colleagues, 2019)."], "quench_ps": 13.8, "partly_crystallised": false, "density_g_cm3": 5.902, "optical_permittivity_zz": 3.431, "gap_ev": {"r2scan": 3.092, "hse06": 4.035, "dielectric_dependent_pbe0": 5.116, "dielectric_dependent_pbe0_with_vibrations": 4.993}, "cations": {"Sr": {"anions_around": 5.364, "median_bond_angstrom": 2.513}, "Tb": {"anions_around": 5.545, "median_bond_angstrom": 2.273}}, "largest_force_left_ev_angstrom": 0.07, "structure_from_learned_potential": {"lattice_angstrom": [[12.146, 0.0, 0.0], [0.0, 12.146, 0.0], [0.0, 0.0, 12.146]], "sites_fractional": [["Sr", 0.0114, 0.1606, 0.4501], ["Sr", 0.5798, 0.6636, 0.253], ["Sr", 0.8237, 0.2565, 0.9503], ["Tb", 0.6127, 0.8796, 0.6036], ["Tb", 0.3776, 0.4135, 0.1529], ["O", 0.1523, 0.7758, 0.2981], ["O", 0.4506, 0.9655, 0.6013], ["Sr", 0.1284, 0.4081, 0.2858], ["O", 0.2637, 0.5464, 0.2224], ["O", 0.9874, 0.9649, 0.0246], ["O", 0.2251, 0.303, 0.127], ["O", 0.6016, 0.847, 0.4195], ["O", 0.6155, 0.3792, 0.6328], ["Sr", 0.0422, 0.452, 0.7952], ["O", 0.1905, 0.5551, 0.892], ["O", 0.5893, 0.5701, 0.862], ["O", 0.3592, 0.9371, 0.3822], ["O", 0.8363, 0.0952, 0.7799], ["Tb", 0.7121, 0.45, 0.7679], ["O", 0.2177, 0.1424, 0.4259], ["Tb", 0.9848, 0.1941, 0.7385], ["O", 0.1836, 0.5071, 0.4647], ["Sr", 0.1305, 0.5911, 0.0729], ["O", 0.4614, 0.8207, 0.1715], ["Sr", 0.1555, 0.8954, 0.7157], ["O", 0.5341, 0.3137, 0.1232], ["Tb", 0.8603, 0.575, 0.0665], ["Sr", 0.9079, 0.4257, 0.5435], ["O", 0.412, 0.42, 0.9607], ["O", 0.9645, 0.3316, 0.3708], ["Tb", 0.6231, 0.17, 0.2045], ["O", 0.0283, 0.0434, 0.6309], ["O", 0.2252, 0.3898, 0.7293], ["Tb", 0.6858, 0.7137, 0.9103], ["O", 0.5622, 0.0975, 0.8082], ["Tb", 0.3556, 0.5184, 0.4085], ["Sr", 0.6831, 0.1843, 0.6751], ["Tb", 0.3856, 0.8041, 0.5082], ["O", 0.8561, 0.3445, 0.7475], ["O", 0.4016, 0.5004, 0.5868], ["Sr", 0.796, 0.9066, 0.3938], ["O", 0.2999, 0.9459, 0.8343], ["O", 0.3988, 0.6875, 0.3769], ["Tb", 0.0819, 0.8618, 0.1522], ["Sr", 0.4349, 0.3626, 0.7419], ["Sr", 0.5612, 0.3291, 0.42], ["Tb", 0.5195, 0.204, 0.9694], ["O", 0.2199, 0.7749, 0.5718], ["Sr", 0.3239, 0.1629, 0.2341], ["O", 0.7277, 0.8311, 0.7529], ["O", 0.9778, 0.4825, 0.1689], ["Sr", 0.0778, 0.6848, 0.4626], ["O", 0.7692, 0.857, 0.0023], ["O", 0.5128, 0.7304, 0.6162], ["O", 0.009, 0.5775, 0.6394], ["O", 0.9777, 0.8288, 0.7684], ["O", 0.4703, 0.5668, 0.1204], ["Tb", 0.3137, 0.7243, 0.2236], ["Tb", 0.8401, 0.0143, 0.1336], ["Tb", 0.8792, 0.9496, 0.6645], ["O", 0.7513, 0.5705, 0.6339], ["O", 0.7789, 0.4132, 0.0638], ["O", 0.7003, 0.1264, 0.0383], ["O", 0.3926, 0.2029, 0.6192], ["O", 0.2299, 0.7696, 0.0689], ["Sr", 0.3419, 0.9389, 0.0329], ["Tb", 0.5733, 0.5677, 0.5711], ["Sr", 0.0867, 0.146, 0.0613], ["Tb", 0.8771, 0.6899, 0.6832], ["O", 0.3668, 0.1939, 0.8816], ["O", 0.5633, 0.5245, 0.4029], ["O", 0.1974, 0.0083, 0.1689], ["Tb", 0.5993, 0.4627, 0.0232], ["O", 0.4713, 0.0811, 0.1165], ["O", 0.6969, 0.002, 0.246], ["O", 0.6932, 0.6291, 0.075], ["O", 0.715, 0.2852, 0.3071], ["O", 0.982, 0.72, 0.074], ["Sr", 0.1633, 0.9569, 0.3716], ["Sr", 0.2259, 0.316, 0.5531], ["Sr", 0.2305, 0.5769, 0.6662], ["Tb", 0.3902, 0.0912, 0.4803], ["O", 0.031, 0.2851, 0.5965], ["O", 0.9089, 0.1858, 0.136], ["O", 0.955, 0.953, 0.2694], ["O", 0.8978, 0.8045, 0.5428], ["O", 0.7399, 0.0111, 0.5658], ["O", 0.5046, 0.1305, 0.3511], ["Sr", 0.2363, 0.3346, 0.9201], ["Sr", 0.7012, 0.9965, 0.8878], ["O", 0.0421, 0.2565, 0.8941], ["Sr", 0.3799, 0.6118, 0.9415], ["Tb", 0.3964, 0.0713, 0.7557], ["Tb", 0.9297, 0.8194, 0.9383], ["Tb", 0.5219, 0.9435, 0.2828], ["O", 0.8452, 0.635, 0.8803], ["Tb", 0.8627, 0.3362, 0.2227], ["O", 0.6326, 0.3299, 0.8841], ["O", 0.3716, 0.355, 0.3326]]}, "structure_after_r2scan": {"lattice_angstrom": [[12.133, 0.03, 0.211], [0.03, 12.075, -0.628], [0.211, -0.628, 12.141]], "sites_fractional": [["Sr", 0.9815, 0.1615, 0.3697], ["Sr", 0.5895, 0.6392, 0.3125], ["Sr", 0.8292, 0.2636, 0.9408], ["Tb", 0.6255, 0.8956, 0.5864], ["Tb", 0.374, 0.4159, 0.1581], ["O", 0.1507, 0.7847, 0.2977], ["O", 0.4568, 0.9728, 0.5701], ["Sr", 0.1221, 0.4086, 0.2767], ["O", 0.2587, 0.5525, 0.235], ["O", 0.9879, 0.9529, 0.0216], ["O", 0.2278, 0.3018, 0.1165], ["O", 0.6254, 0.8306, 0.407], ["O", 0.6098, 0.3909, 0.655], ["Sr", 0.0063, 0.4806, 0.8234], ["O", 0.1988, 0.5469, 0.8888], ["O", 0.5979, 0.5977, 0.9227], ["O", 0.3623, 0.8997, 0.3694], ["O", 0.8469, 0.1107, 0.7765], ["Tb", 0.7197, 0.4847, 0.7966], ["O", 0.2025, 0.1186, 0.3995], ["Tb", 0.0112, 0.2085, 0.7235], ["O", 0.18, 0.4879, 0.4724], ["Sr", 0.1388, 0.5993, 0.0843], ["O", 0.4936, 0.8199, 0.1467], ["Sr", 0.1516, 0.885, 0.7423], ["O", 0.5321, 0.3135, 0.1205], ["Tb", 0.8673, 0.5867, 0.0894], ["Sr", 0.9034, 0.4184, 0.5552], ["O", 0.413, 0.413, 0.9679], ["O", 0.9504, 0.3622, 0.3651], ["Tb", 0.6119, 0.1588, 0.1771], ["O", 0.0677, 0.0315, 0.6525], ["O", 0.1457, 0.3539, 0.7165], ["Tb", 0.6346, 0.7422, 0.0489], ["O", 0.5639, 0.1016, 0.7889], ["Tb", 0.3545, 0.5079, 0.4263], ["Sr", 0.705, 0.2082, 0.6864], ["Tb", 0.3837, 0.8019, 0.5217], ["O", 0.8557, 0.3608, 0.7536], ["O", 0.3877, 0.5084, 0.6119], ["Sr", 0.8168, 0.8854, 0.372], ["O", 0.3237, 0.9395, 0.8161], ["O", 0.4019, 0.6728, 0.387], ["Tb", 0.0954, 0.877, 0.1528], ["Sr", 0.4269, 0.3566, 0.7254], ["Sr", 0.5537, 0.3054, 0.4232], ["Tb", 0.4977, 0.2236, 0.9465], ["O", 0.2098, 0.781, 0.5688], ["Sr", 0.3173, 0.1555, 0.2113], ["O", 0.7476, 0.8605, 0.71], ["O", 0.9854, 0.4932, 0.1715], ["Sr", 0.0866, 0.6666, 0.4498], ["O", 0.756, 0.8643, 0.003], ["O", 0.5261, 0.7431, 0.608], ["O", 0.0021, 0.581, 0.6447], ["O", 0.965, 0.8281, 0.7713], ["O", 0.4841, 0.5726, 0.1445], ["Tb", 0.3248, 0.7367, 0.2412], ["Tb", 0.8476, 0.0222, 0.1302], ["Tb", 0.8917, 0.9652, 0.6563], ["O", 0.7465, 0.5759, 0.6483], ["O", 0.776, 0.4266, 0.0779], ["O", 0.7335, 0.1249, 0.0388], ["O", 0.3787, 0.2041, 0.5923], ["O", 0.2613, 0.7571, 0.0733], ["Sr", 0.3588, 0.9269, 0.0104], ["Tb", 0.5678, 0.5648, 0.5976], ["Sr", 0.0889, 0.1422, 0.0379], ["Tb", 0.8717, 0.7083, 0.6592], ["O", 0.3542, 0.2119, 0.8452], ["O", 0.5544, 0.5004, 0.4308], ["O", 0.2091, 0.0121, 0.1181], ["Tb", 0.6017, 0.4564, 0.0394], ["O", 0.4726, 0.0919, 0.0627], ["O", 0.7002, 0.9963, 0.2373], ["O", 0.727, 0.6745, 0.1704], ["O", 0.7041, 0.2748, 0.2946], ["O", 0.9932, 0.7272, 0.0761], ["Sr", 0.1251, 0.9353, 0.4438], ["Sr", 0.1931, 0.293, 0.5309], ["Sr", 0.2005, 0.557, 0.6771], ["Tb", 0.3702, 0.0773, 0.4525], ["O", 0.9907, 0.2413, 0.5545], ["O", 0.9341, 0.1886, 0.1652], ["O", 0.9675, 0.9688, 0.274], ["O", 0.9287, 0.8026, 0.5177], ["O", 0.7649, 0.0132, 0.5419], ["O", 0.4906, 0.1107, 0.3247], ["Sr", 0.2185, 0.3442, 0.9116], ["Sr", 0.6994, 0.9955, 0.8759], ["O", 0.0298, 0.2678, 0.9051], ["Sr", 0.3856, 0.6092, 0.956], ["Tb", 0.3983, 0.0693, 0.7314], ["Tb", 0.9145, 0.7983, 0.9387], ["Tb", 0.5438, 0.9277, 0.2915], ["O", 0.8549, 0.6067, 0.9047], ["Tb", 0.8508, 0.3453, 0.2221], ["O", 0.6395, 0.3369, 0.8852], ["O", 0.3685, 0.3463, 0.328]]}, "run_times": ["r²SCAN and HSE06 on the channel's crystal in our DFT code (4 atoms): 11 s on 16 vCPUs (Intel Xeon).", "melt, quench and vibrations of the glass with PET-MAD, 6 runs (99 atoms): 619 to 832 s each on 4 vCPUs (Intel Xeon).", "r²SCAN relaxation of the glass in our DFT code, 6 runs (99 atoms): 246 to 941 s each on 16 vCPUs (Intel Xeon).", "levels of the glass in our DFT code, once with HSE06 and twice with dielectric-dependent PBE0, 6 runs (99 atoms): 425 to 1,172 s each on 16 vCPUs (Intel Xeon).", "melt and quench of the insulator on the channel with PET-MAD, 10 runs (276 atoms): 856 to 1,496 s each on 16 vCPUs (AMD EPYC, Intel Xeon).", "r²SCAN relaxation of the stack in our DFT code, 10 runs (366 atoms): 678 to 2,124 s each on 16 vCPUs (Intel Xeon)."]}